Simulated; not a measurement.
{"formula": "InGaO3", "space_group": "R-3", "property": "core-level shift in X-ray photoemission", "of": {"line": "In 3d", "reference": "indium, in space group 139"}, "method": {"name": "r²SCAN without spin–orbit coupling, with a core electron taken out of one atom in a supercell of 80 atoms, and the valence electrons relaxed (ΔSCF). Our own script subtracts the reference crystal's result", "program": "VASP 6.6.1, with our DFT code and pydefect 0.10.1 for a charged supercell's images", "known_error": "In our tests on 16 lines of oxides with a gap, 11 shifts were 0.4 to 1.5 eV above the measured ones, by 1.1 on average, and the others, which were Ti's and those of the narrow-gap Bi₂O₂Se, were up to 0.8 below them."}, "notes": ["The hole leaves the supercell charged. The screening part includes a correction of +0.50 eV for its periodic images, with the electrons' permittivity of 4.2 to 4.3 that our DFT code gives in r²SCAN.", "Counted from the valence band's top, as the known error's measurements of such crystals are too, a shift tells as much of that top as of the atom's charge. Counted from the Fermi level, as most spectra are, the line would lie higher by up to that top's real distance from the conduction band. The top is r²SCAN's, whose error differs between kinds of state, so a small shift between two crystals with unlike tops may be the functional's.", "A positive shift is a higher binding energy than the reference's. The initial-state part is from the level's depth in the ground state, and the screening part is positive where the hole is screened less well than in the reference. Satellites, vibrations and surfaces are left out.", "The level's depth is from the crystal's own cell, and the screening part from two runs of the supercell with the same settings, with the hole and without. There the hole's atom is a species of its own, and the others may have softer PAW files.", "The reference was calculated at its measured structure.", "The remaining notes are on the crystal's structure and ground state.", "The gap of an oxide of Zn, Cd, In or tetravalent Sn in r²SCAN is often half the real one."], "values": {"binding_energy_from_the_valence_band_top_eV": 442.45, "binding_energy_shift_eV": -1.45, "initial_state_part_eV": -3.15, "screening_part_eV": 1.7, "counted_from": "the valence band's top", "reference_counted_from": "the Fermi level"}, "structure": {"cell": {"a": 5.226, "c": 14.113}, "sites": [["In", "6c", 0, 0, 0.1382], ["Ga", "6c", 0, 0, 0.3504], ["O", "18f", 0.0223, 0.3797, 0.9216]], "relaxed_in": "r²SCAN", "starting_structure": "a calculated one from the Alexandria database"}, "ground_state": {"method": "r²SCAN", "program": "our DFT code", "energy_above_hull_meV_per_atom": 44, "magnetic_order": "none"}, "notes_on_the_results": {"notes": ["The remaining notes are on the crystal's structure and ground state.", "The crystal lies 44 meV per atom above another structure of this formula, a measured one (COD 4031807) in space group P6_3/mmc."]}, "run_times": {"this_property": ["Our DFT code, r²SCAN DFPT permittivity and Born charges with their ground state (10 atoms, 196 k-points, further k-points of its own for the field's response): 18 s on 16 vCPUs (AMD EPYC).", "pydefect, image-charge correction: 3 s on 4 vCPUs (AMD EPYC).", "Its runs, timed or not, include those on its reference."]}}